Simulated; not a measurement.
{"formula": "NaScP2O7", "space_group": "P2_1/c", "property": "dielectric response", "method": {"name": "r²SCAN perturbation theory, at 0 K", "program": "dft", "known_error": "In our tests against measurements, in r²SCAN, electronic permittivities under 5, in transition metals' compounds, were typically 10% off (4 crystals), and static ones under 20 were 4% off (85, mostly measured at room temperature)."}, "notes": ["The indices and the reflectance, at normal incidence, hold well below the gap and above the vibrations, and the polarisability is by Clausius and Mossotti's relation. A single permittivity is a mean over directions, and the single index and the reflectance follow from the mean electronic permittivity. The principal indices are listed lowest first, and the birefringence is their spread.", "Tensors have x along a and y in the plane of a and b, and a Born tensor is that of the atom at its site's listed position, with a row for each direction of the field. An element's sites are numbered in the structure's order.", "The listed frequencies are harmonic, at Γ and transverse, with each degenerate set given once. Stability away from Γ wasn't calculated.", "The remaining notes are on the crystal's structure and ground state.", "The gap in r²SCAN is typically 20 to 30% too narrow, by our tests."], "structure": {"cell": {"a": 8.863, "b": 5.292, "c": 13.38, "beta": 115.68}, "sites": [["Na", "4e", 0.0472, 0.23, 0.1912], ["Sc", "4e", 0.239, 0.2382, 0.9723], ["P", "4e", 0.1804, 0.7225, 0.1166], ["P", "4e", 0.3318, 0.7454, 0.3525], ["O", "4e", 0.0244, 0.7239, 0.6342], ["O", "4e", 0.1879, 0.0546, 0.5885], ["O", "4e", 0.2008, 0.5996, 0.5355], ["O", "4e", 0.2258, 0.5399, 0.865], ["O", "4e", 0.2459, 0.0079, 0.8456], ["O", "4e", 0.3354, 0.7178, 0.7341], ["O", "4e", 0.4885, 0.2448, 0.5633]], "relaxed_in": "r²SCAN", "starting_structure": "a measured one from the Crystallography Open Database"}, "values": {"static_permittivity": 8.09, "electronic_permittivity": 2.68, "ionic_permittivity": 5.41, "refractive_index": 1.64, "principal_refractive_indices": [1.628, 1.64, 1.642], "birefringence": 0.015, "reflectance_below_the_gap": 0.058, "electronic_polarisability_Å3_per_formula_unit": 12.1, "static_permittivity_tensor": [[7.29, 0, 0.02], [0, 7.92, 0], [0.02, 0, 9.04]], "electronic_permittivity_tensor": [[2.67, 0, 0.02], [0, 2.69, 0], [0.02, 0, 2.67]], "born_charges_e": [{"site": "Na", "mean": 1.15, "tensor": [[1.09, 0, 0], [0.03, 1.14, 0], [0.05, 0.01, 1.22]]}, {"site": "Sc", "mean": 4.04, "tensor": [[4.25, 0.3, 0.07], [-0.17, 4.24, 0.22], [0.16, -0.15, 3.63]]}, {"site": "P1", "mean": 3.74, "tensor": [[3.45, -0.23, -0.66], [0.22, 3.78, -0.32], [0.31, 0.28, 4.01]]}, {"site": "P2", "mean": 3.87, "tensor": [[3.82, 0.08, 0.83], [-0.23, 3.67, 0.17], [-0.38, -0.13, 4.11]]}, {"site": "O1", "mean": -1.82, "tensor": [[-2.7, -0.19, -0.2], [-0.15, -1.23, 0], [-0.43, 0.03, -1.51]]}, {"site": "O2", "mean": -1.8, "tensor": [[-1.4, -0.54, 0.49], [-0.47, -2.46, 0.65], [0.31, 0.66, -1.52]]}, {"site": "O3", "mean": -1.83, "tensor": [[-1.44, 0.66, 0.59], [0.66, -2.39, -0.84], [0.46, -0.78, -1.66]]}, {"site": "O4", "mean": -1.84, "tensor": [[-1.65, -0.73, 0.12], [-0.8, -2.38, 0.55], [0.29, 0.52, -1.5]]}, {"site": "O5", "mean": -1.83, "tensor": [[-1.51, 0.69, 0.14], [0.69, -2.35, -0.39], [0.3, -0.46, -1.63]]}, {"site": "O6", "mean": -1.81, "tensor": [[-1.16, 0.07, -0.01], [0.08, -0.98, 0.06], [0.03, 0.09, -3.28]]}, {"site": "O7", "mean": -1.88, "tensor": [[-2.74, 0.01, -1.38], [0.04, -1.05, 0.02], [-1.1, 0, -1.85]]}], "infrared_active_frequencies_cm-1": [51, 65, 118, 122, 125, 132, 145, 148, 148, 157, 163, 176, 179, 185, 199, 204, 204, 205, 215, 245, 262, 268, 286, 293, 294, 305, 331, 353, 354, 362, 375, 384, 407, 417, 440, 468, 478, 506, 508, 521, 531, 554, 556, 581, 588, 654, 660, 757, 775, 916, 921, 1017, 1023, 1050, 1056, 1060, 1072, 1090, 1098, 1131, 1146, 1230, 1269], "permittivity_that_each_adds": [0.01, 0.18, 0.02, 0.65, 0.02, 0.14, 0.0, 0.37, 0.18, 0.01, 0.11, 0.01, 0.0, 0.01, 0.03, 0.01, 0.02, 0.0, 0.01, 0.03, 0.02, 0.11, 0.02, 0.93, 0.66, 0.0, 0.2, 0.44, 0.01, 0.08, 0.0, 0.02, 0.07, 0.03, 0.0, 0.02, 0.0, 0.23, 0.0, 0.0, 0.01, 0.05, 0.01, 0.0, 0.0, 0.0, 0.0, 0.03, 0.0, 0.0, 0.2, 0.0, 0.0, 0.08, 0.08, 0.01, 0.07, 0.03, 0.02, 0.05, 0.08, 0.04, 0.0], "other_optical_frequencies_cm-1": [78, 83, 93, 94, 104, 123, 125, 128, 131, 144, 146, 147, 153, 166, 168, 171, 175, 184, 190, 199, 205, 210, 233, 251, 281, 284, 291, 303, 325, 328, 361, 364, 376, 378, 383, 401, 425, 429, 480, 485, 526, 529, 543, 551, 553, 584, 585, 592, 651, 665, 765, 776, 918, 1016, 1018, 1041, 1053, 1055, 1060, 1076, 1083, 1090, 1134, 1146, 1163, 1164], "highest_polar_longitudinal_frequency_cm-1": 1281}, "ground_state": {"method": "r²SCAN", "program": "dft", "energy_above_hull_meV_per_atom": 0, "magnetic_order": "none"}, "notes_on_the_results": {"notes": ["Of the 5.41 that the ions add to the mean permittivity, 0.93 comes from the vibration at 293 cm⁻¹ (kinetic energy 69% Sc and 28% O), 0.66 from that at 294 cm⁻¹ (54% Sc, 36% O and 10% P) and 0.65 from that at 122 cm⁻¹ (57% Na and 37% O). The lowest vibration that adds 0.1 or more is at 65 cm⁻¹ (57% O, 21% P and 17% Sc), and adds 0.18. The polar vibrations' mean frequency, weighted by what each adds and taken over inverse squares, is 184 cm⁻¹.", "The lowest optical vibration's kinetic energy is 60% O, 20% P and 15% Sc, and the highest one's 61% O and 38% P.", "The structure's symmetry forbids piezoelectricity."]}, "run_times": {"this_property": ["r²SCAN DFPT Γ-point phonons, permittivity and Born charges with their ground state (44 atoms, 18 k-points, further k-points of its own for the field's response): 3.2 min on 16 vCPUs (Intel Xeon)."]}}